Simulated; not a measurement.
{"material": "amorphous Ge₂₅Se₃₈Te₃₇", "nominal_atomic_percent": {"Ge": 25.0, "Se": 38.0, "Te": 37.0}, "how_its_cells_were_made": "A learned potential (a NEP) cooled 6 melts of about 100 atoms (starting temperature 1200 K) at 0.7 K/ps, under 0.3 GPa, and another, PET-MAD, annealed them. VASP, in r²SCAN+rVV10 without spin, then relaxed each glass's atoms and volume at 0 K. The melts were cooled under a load, which was chosen to bring six trial glasses near their measured densities. So fast a quench leaves more disorder than a real glass has, and the composition may really crystallise or unmix.", "cell": "Number 3 of 6. One cell's values scatter about the glass's.", "atoms_in_the_cell": {"Ge": 25, "Se": 38, "Te": 37}, "structure": {"method": "A learned potential's quench, last relaxed in r²SCAN+rVV10 by our DFT code.", "cubic_cell_side_angstrom": 14.85, "positions_angstrom": {"Ge": [[0.06, 7.12, 3.25], [6.75, 4.96, 8.96], [10.46, 0.43, 10.97], [8.68, 7.99, 4.51], [3.9, 14.69, 11.23], [11.2, 3.28, 13.02], [6.01, 8.38, 10.0], [10.03, 3.85, 9.75], [4.66, 5.54, 11.78], [9.95, 14.3, 1.22], [0.86, 1.9, 5.99], [10.26, 0.88, 3.93], [5.74, 10.81, 14.67], [4.86, 7.71, 0.97], [8.68, 2.52, 6.66], [2.11, 0.26, 2.94], [12.02, 8.93, 4.03], [14.25, 5.13, 6.18], [13.32, 8.65, 6.24], [10.7, 14.38, 7.3], [2.88, 0.9, 8.12], [9.48, 11.02, 5.99], [3.85, 14.15, 0.04], [1.89, 4.96, 13.15], [8.62, 12.65, 13.14]], "Se": [[8.44, 0.18, 7.11], [6.51, 11.65, 12.59], [8.76, 13.98, 3.31], [8.72, 2.04, 10.6], [2.6, 1.62, 10.33], [7.1, 8.98, 0.59], [13.9, 2.97, 7.01], [6.15, 7.32, 12.15], [11.2, 1.39, 1.82], [10.55, 12.05, 7.84], [9.46, 8.71, 6.64], [11.57, 12.73, 0.68], [5.72, 3.72, 10.69], [7.3, 6.18, 5.1], [11.97, 0.08, 5.38], [13.51, 5.3, 3.9], [5.4, 6.79, 8.3], [10.53, 7.2, 3.3], [12.02, 0.32, 9.14], [0.81, 2.87, 12.82], [4.96, 0.57, 13.2], [3.23, 1.29, 1.16], [0.82, 6.65, 14.51], [9.19, 2.93, 4.38], [8.81, 5.88, 9.61], [0.59, 1.98, 3.66], [10.62, 3.49, 7.5], [9.38, 13.18, 10.92], [2.92, 2.85, 6.7], [13.67, 8.89, 2.26], [0.93, 14.69, 7.17], [8.36, 14.67, 14.37], [4.15, 9.78, 10.16], [11.82, 0.94, 12.84], [6.54, 3.36, 7.19], [5.9, 14.46, 10.03], [4.12, 4.69, 13.95], [12.0, 4.24, 10.94]], "Te": [[1.06, 8.27, 5.4], [11.47, 9.14, 10.38], [12.73, 4.44, 14.76], [4.86, 14.16, 7.71], [6.5, 5.36, 2.74], [13.65, 8.04, 11.59], [12.83, 6.61, 7.74], [3.94, 14.36, 4.66], [3.34, 10.54, 7.57], [6.95, 11.55, 5.79], [2.74, 10.65, 2.8], [13.29, 12.34, 12.36], [0.7, 13.1, 2.04], [8.67, 3.95, 13.32], [10.82, 11.26, 3.75], [1.88, 11.75, 5.23], [9.37, 8.6, 12.16], [14.71, 10.19, 13.13], [14.56, 2.39, 0.2], [5.56, 12.79, 1.55], [2.1, 6.25, 1.85], [5.91, 1.41, 3.93], [7.2, 10.1, 3.34], [13.77, 10.7, 7.86], [4.5, 3.84, 3.75], [3.49, 9.6, 14.37], [10.22, 10.85, 14.21], [1.11, 9.45, 8.91], [2.29, 5.97, 10.81], [14.84, 13.46, 10.29], [8.09, 9.88, 9.7], [4.54, 8.71, 3.65], [1.92, 5.78, 6.35], [9.18, 5.76, 0.46], [1.52, 13.16, 14.16], [2.45, 12.5, 11.1], [11.15, 7.31, 14.12]]}}, "density": {"method": "The volume that VASP's r²SCAN+rVV10 gave after the learned potential's quench.", "known_error": "It was about 4% under the measured density in 32 chalcogenide glasses and films.", "g_per_cm3": 4.84}, "thermal_conductivity": {"method": "Calculated by the harmonic theory of Allen and Feldman, in r²SCAN+rVV10 without spin, by our plane-wave PAW DFT code. That relaxed the cell's atoms again at its volume, to 0.003 eV/Å, and found its force constants by perturbation theory, at 300 eV and Γ. They were interpolated to 4×4×4 wavevectors, with the long-ranged forces of the Born charges. A mode's diffusivity sums its couplings to the others by the heat flux, and we gave that sum's delta function a Gaussian's standard deviation of 0.33 meV, which is four spacings of the lower half of the modes. The modes have Bose–Einstein statistics, and the structure is frozen at every temperature. Anharmonicity, the long free paths of sound waves, any electrons' heat and a film's interfaces are left out.", "known_error": "It usually reads low, and it failed its check on changes. For about 35 chalcogenide glasses and films at room temperature, it gave a median of about 0.75 of the measured value, and 0.6 to 1.15 for eight in ten. Most bulk selenides read about 0.7, as did Ge₂Sb₂Te₅, the best-measured film, while one laboratory's films and two Te-rich glasses mostly read high. It followed the changes among bulk Ge–Ga–Se glasses, but among like tellurides it did worse than assuming none. Other temperatures are unchecked, and many such glasses soften or crystallise below 600 K.", "at_300_k_w_per_m_k": 0.13, "along_x_y_and_z_at_300_k_w_per_m_k": [0.118, 0.122, 0.151], "by_temperature_w_per_m_k": {"100 K": 0.12, "150 K": 0.126, "200 K": 0.128, "250 K": 0.13, "300 K": 0.13, "400 K": 0.131, "500 K": 0.132, "600 K": 0.132}}, "dielectric_response": {"method": "Perturbation theory in r²SCAN+rVV10 by our DFT code, on one shifted k-point, with the ions' part from the harmonic modes at Γ. One soft mode can dominate that part in a cell.", "known_error": "These weren't checked against measurements, and defect levels in a quenched cell's gap can inflate them. In 99 chalcogenide cells the electronic constant was a median 6% above that of a method in VASP, and the static one 9%. In this cell, the program warned that the k-points may be too few for this response.", "electronic_dielectric_constant": 10.3, "static_dielectric_constant": 17.7, "mean_born_charges_e": {"Ge": 2.4, "Se": -1.5, "Te": -0.07}}, "run_times": ["r²SCAN+rVV10 relaxation, perturbation theory with a field and Allen–Feldman sums in our DFT code (100 atoms): 3,300 s on 16 vCPUs (AMD EPYC)."]}